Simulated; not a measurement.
{"title": "Ligand exchange on a hydrogen-ended face, on Ge(100)-(2×1), with one H on each dimer atom: SiH₂Cl₂ binds at Ge–H and loses Cl as HCl", "sort": "ligand exchange on a hydrogen-ended face", "process": "Steps of this sort occur in a precursor's half-cycle of atomic layer deposition. These molecules and this surface are one of many combinations that were calculated for comparison, and need not be a working process.", "equation": "Ge–H* + SiH₂Cl₂ → Ge–SiH₂Cl* + HCl", "notation": "A star marks what is bound to the surface.", "surface": "Ge(100)-(2×1), with one H on each dimer atom", "molecules": ["SiH₂Cl₂, dichlorosilane (DCS)", "HCl, hydrogen chloride"], "series": [{"series": "on several surfaces: SiH₂Cl₂ binds at X–H and loses Cl as HCl", "what_changes": "the surface", "here": "Ge(100)-(2×1), with one H on each dimer atom"}, {"series": "on Ge(100)-(2×1), with one H on each dimer atom: SiH₂L₂ binds at Ge–H and loses L as HL", "what_changes": "the ligand L", "here": "Cl"}, {"series": "on Ge(100)-(2×1), with one H on each dimer atom: a precursor of Si binds at Ge–H and loses Cl as HCl", "what_changes": "the rest of the precursor", "here": "SiH₂Cl₂"}], "method": {"slab": "The slab was cut from the bulk crystal, with 7 atomic layers and an H-capped back. The lowest 2 layers and their H are held. The cell has r²SCAN+rVV10's own lattice constants. For this record DFT relaxed all but the 32 held atoms of the slab's 80 (Ge₅₆H₂₄), in a periodic cell of 11.31 by 11.31 Å at 90° (1.28 nm²) that is 27.5 Å high.", "dft": "Plane-wave PAW DFT in our DFT code, with a cutoff of 510 eV (around which the plane waves fade out), a 2×2 mesh of k-points shifted from Γ by 0.5 and 0.5 of a step, Gaussian smearing of 0.01 eV and a dipole correction. Each gas is one molecule in a box, at the same cutoff. Structures were converged on r²SCAN+rVV10's own forces, to 0.03 eV/Å unless a doubt says otherwise, by our optimiser, in which a learned potential only chooses the next point. Each energy is then a single point with a search for lower electronic states, magnetic ones included. The values in HSE06-D3(BJ), rev-vdW-DF2, RPBE and ωB97M-V are such single points on r²SCAN+rVV10's structures, and not those methods' own minima or saddles. RPBE has no dispersion term, so can put a state that dispersion binds, as it does a large adsorbed molecule, far too high.", "search": "Paths were searched with the potential PET-MAD (PET-MAD-S 1.6, learned from r²SCAN without spin), with D3(BJ) added. From 2 choices of reacting atoms it relaxed 224 poses with the bonds half made, tried to climb from 32 of them to saddles, and drove the bonds from 20 other starts, and found 34 paths, repeats included. A second learned potential made 177 further searches for saddles and relaxed 200 poses of the adsorbed gas. The path that is given began as the second potential's proposal. 7 of the lowest paths were then tried in DFT. The record gives one that runs downhill from the gas if there is one, and otherwise the lowest, preferring those without side reactions. Each saddle has a negative curvature in DFT, and was followed down on both sides. A lower path, or another reaction altogether, may exist. Any barrier between the gas and the path's start wasn't searched for in DFT.", "clusters": "A value “on a cluster” is the slab's in ωB97M-V, plus the named method's less ωB97M-V's on H12Cl2Ge4Si, which is cut from each structure around the reacting atoms, with H on its 8 cut bonds. A gas is its own cluster. Those runs are our DFT code's, all-electron and scalar-relativistic, with the functionals in x2c-TZVPPall with added diffuse functions, and with no counterpoise correction. CCSD(T) is on restricted Hartree–Fock orbitals, with a frozen core and frozen natural orbitals, in x2c-TZVPPall, and MP2 adds the step to x2c-QZVPPall with diffuse functions, without extrapolating. Whatever the cluster leaves out, such as most of a molecule's binding by dispersion, stays the hybrid's. As a test of the cut, the change from r²SCAN+rVV10 to ωB97M-V in the barrier differs by 0.04 eV between cluster and slab, or 3% of that value.", "zero_point_terms": "They are harmonic, from the vibrations of 11 atoms at and around the reacting bonds, with all the others held. Each is for r²SCAN+rVV10's own states, and needn't suit a method whose value is between others.", "warnings": "The optimiser's points go through the program's interface for dynamics, which can warn of a trajectory's energy whenever the search jumps to an unrelated structure. A real change of electronic state at a given structure shows against its single point, and is then listed as a doubt."}, "known_errors": ["This sort of step hasn't been checked against measurements. Where 17 of our saddles' energies from the gas were set against experiments, mostly for small molecules on silicon and metals, r²SCAN+rVV10 was off by 0.38 eV on average (70% of their mean size), and too low in 16. On the same structures the error was 0.30 eV (55%) in rev-vdW-DF2, 0.28 eV (51%) in RPBE.", "In 97 random steps of this kind, searched with one potential, a second search with twice the tries found a path more than 0.1 eV lower, or one with no barrier, in 16, where barriers averaged 0.9 eV. Three slower ones hadn't ended, and neither search can find a mechanism that wasn't among its routes.", "On our structures, mostly of non-metals, VASP's single points repeated 133 of r²SCAN+rVV10's barriers to 0.008 eV on average (1% of their mean size), and 159 reaction energies to 0.012 eV (1%). A finer k-mesh moved such values by under 0.01 eV on average (under 1%), and by 0.17 eV at most.", "Energies are electronic ones, extrapolated to no smearing, with no zero-point, thermal or entropy terms and no spin–orbit coupling. They hold for this slab and coverage, and the slab's size wasn't varied for this case."], "reacting_bonds": {"site_and_mechanism": "at a GeH bonded to three Ge, with that group's own hydrogen", "bonds_to_form": ["H74–Cl85", "Si81–Ge50"], "bonds_to_break": ["Ge50–H74", "Si81–Cl85"]}, "outcome": "One saddle was found on the path.", "values": [{"quantity": "barrier", "definition": "The energy of the saddle less that of the path's start.", "eV": {"r²SCAN+rVV10": 1.67, "CCSD(T) on a cluster": 1.96, "HSE06-D3(BJ)": 1.69, "rev-vdW-DF2": 1.52, "RPBE": 1.84, "ωB97M-V": 1.93}, "agreement": "The slab's 4 methods with dispersion span 0.41 eV, or 25% of r²SCAN+rVV10's value.", "zero_point_term_to_add_eV": {"r²SCAN+rVV10": -0.08}}, {"quantity": "saddle's energy from the gas", "definition": "The energy of the saddle less that of the reactants apart. It's negative where the saddle lies below the gas's level.", "eV": {"r²SCAN+rVV10": 1.38, "CCSD(T) on a cluster": 1.6, "HSE06-D3(BJ)": 1.25, "rev-vdW-DF2": 1.26, "RPBE": 2.1, "ωB97M-V": 1.57}, "agreement": "The slab's 4 methods with dispersion agree on the sign, and span 0.32 eV, or 23% of r²SCAN+rVV10's value. RPBE, without dispersion, has the same sign as r²SCAN+rVV10.", "zero_point_term_to_add_eV": {"r²SCAN+rVV10": -0.06}}, {"quantity": "reverse barrier", "definition": "The energy of the saddle less that of the path's end.", "eV": {"r²SCAN+rVV10": 1.1, "CCSD(T) on a cluster": 1.39, "HSE06-D3(BJ)": 1.19, "rev-vdW-DF2": 1.01, "RPBE": 1.15, "ωB97M-V": 1.32}, "agreement": "The slab's 4 methods with dispersion span 0.31 eV, or 28% of r²SCAN+rVV10's value.", "zero_point_term_to_add_eV": {"r²SCAN+rVV10": -0.06}}, {"quantity": "largest rise", "definition": "Each method's own largest rise from one state to a later one, between the reactants and the products, among the states that it calculated. In r²SCAN+rVV10 it's from the path's start to the saddle.", "eV": {"r²SCAN+rVV10": 1.67, "CCSD(T) on a cluster": 1.96, "HSE06-D3(BJ)": 1.69, "rev-vdW-DF2": 1.52, "RPBE": 2.1, "ωB97M-V": 1.93}, "agreement": "The slab's 4 methods with dispersion span 0.41 eV, or 25% of r²SCAN+rVV10's value.", "zero_point_term_to_add_eV": {"r²SCAN+rVV10": -0.08}}, {"quantity": "adsorption energy", "definition": "The energy of the path's start less that of the reactants apart. It's negative where the gas binds, before it reacts. Only places near the reacting sites were searched.", "eV": {"r²SCAN+rVV10": -0.29, "CCSD(T) on a cluster": -0.36, "HSE06-D3(BJ)": -0.44, "rev-vdW-DF2": -0.26, "RPBE": 0.26, "ωB97M-V": -0.37}, "agreement": "The slab's 4 methods with dispersion agree on the sign, and span 0.18 eV, or 62% of r²SCAN+rVV10's value. RPBE, without dispersion, has the opposite sign to r²SCAN+rVV10.", "zero_point_term_to_add_eV": {"r²SCAN+rVV10": 0.02}}, {"quantity": "reaction energy", "definition": "The energy of the products apart less that of the reactants apart. It's negative where the step releases energy. The surface after was relaxed from this path's end, and may not be in its lowest form.", "eV": {"r²SCAN+rVV10": 0.52, "CCSD(T) on a cluster": 0.45, "HSE06-D3(BJ)": 0.32, "rev-vdW-DF2": 0.45, "RPBE": 0.67, "ωB97M-V": 0.51}, "agreement": "The slab's 4 methods with dispersion agree on the sign, and span 0.20 eV, or 38% of r²SCAN+rVV10's value. RPBE, without dispersion, has the same sign as r²SCAN+rVV10.", "zero_point_term_to_add_eV": {"r²SCAN+rVV10": -0.05}}, {"quantity": "reaction energy before anything leaves", "definition": "The energy of the path's end less that of the reactants apart.", "eV": {"r²SCAN+rVV10": 0.28, "CCSD(T) on a cluster": 0.22, "HSE06-D3(BJ)": 0.06, "rev-vdW-DF2": 0.25, "RPBE": 0.95, "ωB97M-V": 0.24}, "agreement": "The slab's 4 methods with dispersion agree on the sign, and span 0.22 eV, or 79% of r²SCAN+rVV10's value. RPBE, without dispersion, has the same sign as r²SCAN+rVV10.", "zero_point_term_to_add_eV": {"r²SCAN+rVV10": 0.0}}, {"quantity": "desorption energy of what leaves", "definition": "The energy of the products apart less that of the path's end. It includes the surface's relaxation afterwards, and no barrier to it was searched for.", "eV": {"r²SCAN+rVV10": 0.24, "CCSD(T) on a cluster": 0.24, "HSE06-D3(BJ)": 0.26, "rev-vdW-DF2": 0.2, "RPBE": -0.28, "ωB97M-V": 0.27}, "agreement": "The slab's 4 methods with dispersion agree on the sign, and span 0.07 eV, or 29% of r²SCAN+rVV10's value. RPBE, without dispersion, has the opposite sign to r²SCAN+rVV10.", "zero_point_term_to_add_eV": {"r²SCAN+rVV10": -0.05}}], "rate_constants": {"about": "log₁₀ of rates in s⁻¹ over one saddle at one site, by harmonic transition-state theory. Each takes its method's energies, and r²SCAN+rVV10's quantum vibrations of the atoms that the zero-point terms cover, with those under 50 cm⁻¹ raised to that. The spread is that of the methods with dispersion. It isn't the whole error, since tunnelling, other paths, anharmonic motion and the other atoms' entropy are left out. None is given where a barrier is too low for the theory, or from a molecule that the method binds by under 3kT. They haven't been checked against measurements, and aren't rates of growth or etching.", "tables": [{"of": "From the gas over the saddle. It's for a free site and an ideal gas at 1 Torr, and holds while adsorbed molecules mostly desorb again. None is given where they would mostly fill the site.", "rates": [{"celsius": 100, "log10_per_second": {"r²SCAN+rVV10": -16.8, "CCSD(T) on a cluster": -19.8, "HSE06-D3(BJ)": -15.0, "rev-vdW-DF2": -15.2, "RPBE": -26.6, "ωB97M-V": -19.3}, "spread_in_decades": 4.8}, {"celsius": 200, "log10_per_second": {"r²SCAN+rVV10": -12.8, "CCSD(T) on a cluster": -15.2, "HSE06-D3(BJ)": -11.4, "rev-vdW-DF2": -11.6, "RPBE": -20.5, "ωB97M-V": -14.8}, "spread_in_decades": 3.8}, {"celsius": 300, "log10_per_second": {"r²SCAN+rVV10": -10.2, "CCSD(T) on a cluster": -12.1, "HSE06-D3(BJ)": -9.0, "rev-vdW-DF2": -9.1, "RPBE": -16.5, "ωB97M-V": -11.8}, "spread_in_decades": 3.1}, {"celsius": 400, "log10_per_second": {"r²SCAN+rVV10": -8.3, "CCSD(T) on a cluster": -10.0, "HSE06-D3(BJ)": -7.3, "rev-vdW-DF2": -7.4, "RPBE": -13.7, "ωB97M-V": -9.7}, "spread_in_decades": 2.7}]}, {"of": "From the path's start over the saddle. The molecule can desorb instead, so this doesn't rank gases by how readily they react.", "rates": [{"celsius": 100, "log10_per_second": {"r²SCAN+rVV10": -8.9, "CCSD(T) on a cluster": -12.9, "HSE06-D3(BJ)": -9.2, "rev-vdW-DF2": -7.0, "RPBE": null, "ωB97M-V": -12.5}, "spread_in_decades": 5.9}, {"celsius": 200, "log10_per_second": {"r²SCAN+rVV10": -4.3, "CCSD(T) on a cluster": -7.5, "HSE06-D3(BJ)": -4.5, "rev-vdW-DF2": -2.8, "RPBE": null, "ωB97M-V": -7.1}, "spread_in_decades": 4.7}, {"celsius": 300, "log10_per_second": {"r²SCAN+rVV10": -1.3, "CCSD(T) on a cluster": -3.9, "HSE06-D3(BJ)": -1.5, "rev-vdW-DF2": 0.0, "RPBE": null, "ωB97M-V": -3.6}, "spread_in_decades": 3.9}, {"celsius": 400, "log10_per_second": {"r²SCAN+rVV10": 0.8, "CCSD(T) on a cluster": -1.4, "HSE06-D3(BJ)": 0.7, "rev-vdW-DF2": 1.9, "RPBE": null, "ωB97M-V": -1.2}, "spread_in_decades": 3.3}]}, {"of": "Backwards from the path's end over the saddle. The molecule can desorb instead, so this doesn't rank gases by how readily they react.", "rates": [{"celsius": 100, "log10_per_second": {"r²SCAN+rVV10": -1.7, "CCSD(T) on a cluster": -5.6, "HSE06-D3(BJ)": -3.0, "rev-vdW-DF2": -0.5, "RPBE": null, "ωB97M-V": -4.8}, "spread_in_decades": 5.1}, {"celsius": 200, "log10_per_second": {"r²SCAN+rVV10": 1.2, "CCSD(T) on a cluster": -1.8, "HSE06-D3(BJ)": 0.2, "rev-vdW-DF2": 2.2, "RPBE": null, "ωB97M-V": -1.2}, "spread_in_decades": 4.0}, {"celsius": 300, "log10_per_second": {"r²SCAN+rVV10": 3.2, "CCSD(T) on a cluster": 0.6, "HSE06-D3(BJ)": 2.3, "rev-vdW-DF2": null, "RPBE": null, "ωB97M-V": 1.2}}, {"celsius": 400, "log10_per_second": {"r²SCAN+rVV10": 4.5, "CCSD(T) on a cluster": 2.4, "HSE06-D3(BJ)": 3.8, "rev-vdW-DF2": null, "RPBE": null, "ωB97M-V": 2.9}}]}]}, "notes": ["A separate search over sites and conformers found no product of this equation alone that lies more than 0.05 eV below this path's."], "states": {"about": "All of these are r²SCAN+rVV10's, unless a key names another method. An atom's number is its place in the cell, and a bonded neighbour is any atom within about 1.3 times the sum of the covalent radii, which at a saddle can be a mere contact. Energies count from the surface before the step, with any arriving gas far away. An imaginary wavenumber is from DFT's curvature along a direction that the optimiser's model gave, so its size is a lower limit. Stiff vibrations are the harmonic ones above 1300 cm⁻¹, of the atoms around the reacting bonds alone. Bader's charges are left out where their basins were doubtful, and on a slab with covalent bonds between like atoms, where their signs can mislead. Löwdin's are on another scale, and are too positive by the electrons that their orbitals miss, as their mean shows. A slab's gap and edges are those of the whole thin slab at its k-points, surface states and underside included, so they aren't the material's own. Those points omit Γ, so they can overstate even the slab's gap, and serve only to compare states. Where a molecule has no bound empty level, its LUMO is a state of its box. The dipole is the whole cell's, and is positive where its positive end is on top.", "in_order": [{"state": "the surface before the step", "is": "a minimum", "lengths_Å": {"Ge50–H74": 1.54}, "stiff_vibrations_per_cm": [2048, 2056], "bonded_neighbours_Å": {"Ge50": "H74 1.54, Ge42 2.45, Ge47 2.45, Ge53 2.50", "H74": "Ge50 1.54"}, "loewdin_charges_e": {"Ge50": 0.1, "H74": -0.02, "mean of all atoms": 0.03}, "gap_eV": {"r²SCAN+rVV10": 1.39, "HSE06-D3(BJ)": 1.79}, "band_edges_from_the_vacuum_eV": {"r²SCAN+rVV10": {"highest_filled": -4.93, "lowest_empty": -3.54}, "HSE06-D3(BJ)": {"highest_filled": -5.11, "lowest_empty": -3.32}}, "dipole_e_Å": -0.01}, {"state": "the arriving gas", "is": "a molecule of SiH₂Cl₂", "lengths_Å": {"Si81–Cl85": 2.04}, "stiff_vibrations_per_cm": [2266, 2280], "bonded_neighbours_Å": {"Si81": "H83 1.47, H82 1.47, Cl84 2.04, Cl85 2.04", "Cl85": "Si81 2.04"}, "loewdin_charges_e": {"Si81": 0.97, "Cl85": -0.24, "mean of all atoms": 0.07}, "homo_lumo_gap_eV": {"r²SCAN+rVV10": 7.38, "HSE06-D3(BJ)": 8.02}}, {"state": "the path's start", "is": "a minimum", "energy_eV": -0.29, "lengths_Å": {"H74–Cl85": 2.95, "Si81–Ge50": 4.11, "Ge50–H74": 1.53, "Si81–Cl85": 2.05}, "stiff_vibrations_per_cm": [2055, 2096, 2247, 2274], "bonded_neighbours_Å": {"Ge50": "H74 1.53, Ge47 2.44, Ge42 2.45, Ge53 2.49", "H74": "Ge50 1.53", "Si81": "H82 1.47, H83 1.48, Cl84 2.04, Cl85 2.05", "Cl85": "Si81 2.05"}, "loewdin_charges_e": {"Ge50": 0.1, "H74": -0.03, "Si81": 0.93, "Cl85": -0.24, "mean of all atoms": 0.03}, "gap_eV": {"r²SCAN+rVV10": 1.39, "HSE06-D3(BJ)": 1.79}, "dipole_e_Å": -0.11}, {"state": "the saddle", "is": "a saddle", "energy_eV": 1.38, "lengths_Å": {"H74–Cl85": 1.86, "Si81–Ge50": 2.74, "Ge50–H74": 1.81, "Si81–Cl85": 2.76}, "angles_deg": {"Ge50–H74–Cl85": 146, "Si81–Cl85–H74": 36, "H74–Ge50–Si81": 36, "Cl85–Si81–Ge50": 79}, "imaginary_wavenumber_per_cm": 555, "stiff_vibrations_per_cm": [1475, 2079, 2274, 2311], "bonded_neighbours_Å": {"Ge50": "H74 1.81, Ge47 2.45, Ge42 2.46, Ge53 2.50, Si81 2.74", "H74": "Si81 1.65, Ge50 1.81", "Si81": "H82 1.47, H83 1.47, H74 1.65, Cl84 2.09, Ge50 2.74", "Cl85": "none"}, "loewdin_charges_e": {"Ge50": 0.11, "H74": 0.07, "Si81": 0.8, "Cl85": -0.48, "mean of all atoms": 0.03}, "gap_eV": {"r²SCAN+rVV10": 1.4, "HSE06-D3(BJ)": 1.8}, "dipole_e_Å": -0.18}, {"state": "the path's end", "is": "a minimum", "energy_eV": 0.28, "lengths_Å": {"H74–Cl85": 1.3, "Si81–Ge50": 2.38, "Ge50–H74": 3.9, "Si81–Cl85": 3.32}, "stiff_vibrations_per_cm": [2061, 2221, 2239, 2689], "bonded_neighbours_Å": {"Ge50": "Si81 2.38, Ge47 2.46, Ge42 2.46, Ge53 2.50", "H74": "Cl85 1.30", "Si81": "H83 1.48, H82 1.48, Cl84 2.08, Ge50 2.38", "Cl85": "H74 1.30"}, "loewdin_charges_e": {"Ge50": -0.04, "H74": 0.25, "Si81": 0.65, "Cl85": -0.16, "mean of all atoms": 0.03}, "gap_eV": {"r²SCAN+rVV10": 1.39, "HSE06-D3(BJ)": 1.79}, "dipole_e_Å": -0.13}, {"state": "the surface after the step", "is": "a minimum", "lengths_Å": {"Si81–Ge50": 2.37}, "stiff_vibrations_per_cm": [2057, 2206, 2220], "bonded_neighbours_Å": {"Ge50": "Si81 2.37, Ge47 2.45, Ge42 2.45, Ge53 2.50", "Si81": "H82 1.48, H83 1.48, Cl84 2.07, Ge50 2.37"}, "loewdin_charges_e": {"Ge50": -0.05, "Si81": 0.66, "mean of all atoms": 0.03}, "gap_eV": {"r²SCAN+rVV10": 1.39, "HSE06-D3(BJ)": 1.79}, "band_edges_from_the_vacuum_eV": {"r²SCAN+rVV10": {"highest_filled": -5.09, "lowest_empty": -3.69}, "HSE06-D3(BJ)": {"highest_filled": -5.28, "lowest_empty": -3.49}}, "dipole_e_Å": -0.12}, {"state": "the leaving gas", "is": "a molecule of HCl", "lengths_Å": {"H74–Cl85": 1.28}, "stiff_vibrations_per_cm": [2973], "bonded_neighbours_Å": {"H74": "Cl85 1.28", "Cl85": "H74 1.28"}, "loewdin_charges_e": {"H74": 0.28, "Cl85": -0.19, "mean of all atoms": 0.05}, "homo_lumo_gap_eV": {"r²SCAN+rVV10": 7.77, "HSE06-D3(BJ)": 8.29}}]}, "structures": {"about": "Positions in Å of the reacting groups and the atoms that hold them, with the vacuum along +z. The slab is periodic in its plane, so two bonded atoms may be printed a cell apart. The minima and saddles are r²SCAN+rVV10's.", "the path's start": "Ge42 7.16 6.98 14.01; Ge47 9.98 9.81 14.01; Ge50 9.04 7.93 15.25; Ge53 10.80 6.17 15.24; H74 8.72 8.26 16.71; Si81 6.50 9.48 18.08; H82 5.36 10.11 18.77; H83 6.17 9.00 16.73; Cl84 7.09 7.87 19.20; Cl85 8.03 10.84 17.97", "the saddle": "Ge42 7.10 6.97 14.01; Ge47 10.01 9.85 13.97; Ge50 9.08 7.90 15.13; Ge53 10.86 6.14 15.25; H74 8.77 9.14 16.41; Si81 8.12 8.28 17.67; H82 8.85 8.89 18.78; H83 6.68 8.50 17.53; Cl84 8.35 6.23 18.02; Cl85 8.28 10.89 16.78", "the path's end": "Ge42 7.16 6.99 14.00; Ge47 9.97 9.81 14.02; Ge50 9.03 7.94 15.30; Ge53 10.80 6.17 15.24; H74 9.80 11.35 17.03; Si81 8.47 8.09 17.61; H82 9.51 8.74 18.43; H83 7.14 8.68 17.87; Cl84 8.37 6.11 18.25; Cl85 8.51 11.38 17.19"}, "run_times": ["search for the step's paths with the learned potential PET-MAD and D3(BJ) (85 atoms): 4,811 s on 16 vCPUs (AMD EPYC).", "first guesses at the step's saddles with the learned potential PET-MAD and D3(BJ) (85 atoms): 311 s on 16 vCPUs (AMD EPYC).", "searches for saddles and their ends with a learned potential, and not DFT, 3 runs (85 atoms): 35 to 415 s each on one shared H100.", "turning groups about their bonds, with no energies: 5 s on 4 vCPUs (Intel Xeon).", "relaxations with a learned potential, and not DFT, 2 runs (83 to 85 atoms): 8 to 18 s each on one shared H100.", "checks of the proposed structures with the learned potential PET-MAD and D3(BJ), 2 runs (85 atoms): 31 to 131 s each on 8 vCPUs (Intel Xeon).", "r²SCAN+rVV10 relaxation in our DFT code, with the learned potential PET-MAD choosing the steps, 10 runs (80 to 85 atoms): 43 to 433 s each on 16 vCPUs (AMD EPYC, Intel Xeon).", "r²SCAN+rVV10 single point in our DFT code, with a search for lower electronic states, 13 runs (80 to 85 atoms): 127 to 488 s each on 16 vCPUs (AMD EPYC, Intel Xeon).", "r²SCAN+rVV10 relaxation of a molecule in our DFT code, with the learned potential PET-MAD choosing the steps, 2 runs (2 to 5 atoms): 11 to 16 s each on 8 vCPUs (AMD EPYC).", "r²SCAN+rVV10 single point of a molecule in our DFT code, with a search for lower electronic states, 2 runs (2 to 5 atoms): 19 to 22 s each on 8 vCPUs (AMD EPYC).", "r²SCAN+rVV10 search for saddles and their ends in our DFT code, with the learned potential PET-MAD choosing the steps (85 atoms): 1,820 s on 16 vCPUs (AMD EPYC).", "search for the lowest product with the learned potential PET-MAD and D3(BJ) (85 atoms): 199 s on 16 vCPUs (Intel Xeon).", "rev-vdW-DF2 single point of a molecule in our DFT code, with a search for lower electronic states, 2 runs (2 to 5 atoms): 14 to 18 s each on 8 vCPUs (AMD EPYC).", "RPBE single point of a molecule in our DFT code, with a search for lower electronic states, 2 runs (2 to 5 atoms): 9 to 10 s each on 8 vCPUs (AMD EPYC).", "HSE06-D3(BJ) single point of a molecule in our DFT code, with a search for lower electronic states, 2 runs (2 to 5 atoms): 15 to 25 s each on 8 vCPUs (AMD EPYC).", "ωB97M-V single point of a molecule in our DFT code, with a search for lower electronic states, 2 runs (2 to 5 atoms): 33 to 66 s each on 8 vCPUs (AMD EPYC).", "rev-vdW-DF2 single point in our DFT code, with a search for lower electronic states (80 atoms): 61 s on 16 vCPUs (AMD EPYC).", "RPBE single point in our DFT code, with a search for lower electronic states (80 atoms): 61 s on 16 vCPUs (AMD EPYC).", "HSE06-D3(BJ) single point in our DFT code, with a search for lower electronic states (80 atoms): 19 s on one H200.", "ωB97M-V single point in our DFT code, with a search for lower electronic states (80 atoms): 48 s on one H200.", "rev-vdW-DF2 single points on 4 structures in our DFT code, with a search for lower electronic states (85 atoms): 1,003 s on 16 vCPUs (Intel Xeon).", "RPBE single points on 4 structures in our DFT code, with a search for lower electronic states (85 atoms): 411 s on 16 vCPUs (AMD EPYC).", "HSE06-D3(BJ) single points on 4 structures in our DFT code, with a search for lower electronic states (85 atoms): 2,753 s on 16 vCPUs (AMD EPYC).", "ωB97M-V single points on 4 structures in our DFT code, with a search for lower electronic states (85 atoms): 12,964 s on 16 vCPUs (Intel Xeon 6975P-C).", "r²SCAN+rVV10 force constants by finite differences in our DFT code, 5 runs (80 to 85 atoms): 410 to 3,157 s each on 16 vCPUs (AMD EPYC, Intel Xeon).", "r²SCAN+rVV10 force constants by finite differences in our DFT code, 2 runs (2 to 5 atoms): 27 to 112 s each on 8 vCPUs (AMD EPYC).", "single points of a molecule or a capped cluster in HSE06-D3(BJ), ωB97M-V, r²SCAN+rVV10, in a triple-zeta basis, in our DFT code, 7 runs (2 to 19 atoms): 3 to 68 s each on 8 vCPUs (AMD EPYC, Intel Xeon).", "CCSD(T) of a molecule or a capped cluster in a triple-zeta basis, with MP2 in a quadruple-zeta one, in our DFT code, 2 runs (14 to 17 atoms): 112 to 294 s each on 16 vCPUs (Intel Xeon).", "CCSD(T) of a molecule or a capped cluster in a triple-zeta basis, with MP2 in a quadruple-zeta one, in our DFT code, 2 runs (2 to 5 atoms): 8 to 9 s each on 8 vCPUs (AMD EPYC, Intel Xeon).", "CCSD(T) of a molecule or a capped cluster in a triple-zeta basis, with MP2 in a quadruple-zeta one, in our DFT code, 3 runs (19 atoms): 79 to 165 s each on 32 vCPUs (AMD EPYC, Intel Xeon)."]}